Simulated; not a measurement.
{"material": "TaC on Cd₂SeTe(110)", "family": "semiconductors under one contact", "design": {"semiconductor": "Cd2SeTe", "face": "(110)", "contact": "TaC"}, "name": "TaC on Cd₂SeTe(110)", "semiconductor": "Cd2SeTe", "semiconductor_face": "(110)", "contact": "TaC", "contact_structure": "rock salt", "contact_space_group": "Fm-3m", "spin": "none, so any magnetic order is left out", "terminating_element": null, "segregated_element": null, "method": "Periodic cells of alternating semiconductor and contact, each with two interfaces and its own orientation of the contact, which takes the strain. The learned potential PET-MAD chose each cell's endings and arrangement. Our DFT code then relaxed all but the semiconductor's middle in r²SCAN (PAW, 480 eV). A barrier joins r²SCAN's Fermi level to the bulk's HSE06 band edges through the electrostatic potential in that middle, with spin–orbit coupling in the valence edge. It and the interface energy are means of the cell's two interfaces. The interface energy is against the bulk semiconductor and the strained contact, whose strain energy is the learned potential's, at the chemical potentials given, which are in the middle of any range that is left free, and against the pure element for any added atoms. That with no reservoir has each cell at the potentials that favour it least, of those that the two crystals allow with the difference between the two mixed elements held as given. A relaxation has settled once its forces are under 0.12 eV/Å and the next step promises under 0.03 eV, or once they are under 0.35 eV/Å and two steps have gained under 0.03 eV.", "check_against_measurements": {"summary": "The calculated electron barriers were compared with 84 published values, for cleanly laid metals and a few silicides on 16 semiconductors, and their difference between two semiconductors under one contact was 0.42 eV off (root mean square), or 0.38 eV without two partly finished cases. Diamond, SiC, GaN and ZnO were then set aside, as their barriers had been 0.6 to 1.2 eV off in separate checks of changing the contact, and on the other eleven it was 0.30 eV off, against 0.58 eV for predicting none, with barriers that were 0.16 eV too low on average, and nearly 0.4 eV on ZnS, ZnTe and CdTe. The difference between two contacts on one III–V crystal was worse than predicting none, and so was that between two nitrides or other such compounds on Si or Ge. On Ge, counting a later comparison, six of the seven contacts that were calculated under 0.35 eV measure 0.49 to 0.60. The ordered alloys, InAs, GaSb, AlSb, AlP, BP, BAs, BeTe, CdSe, the polar faces of CdS, compound contacts on any of these but Si and Ge, hole barriers, interface energies and the effect of changing the face are unchecked.", "properties": {"electron barrier": {"bar": "missed, with an error in a change of 0.42 eV, against a bar of 0.40 and 1.50 for predicting no change, once two partly finished cases are counted", "least_change_taken_as_resolved": "0.45 eV"}}, "failed": {"a barrier's change between two contacts on one III–V crystal": "an error in a change of 0.22 eV, against a bar of 0.40 and 0.17 for predicting no change", "a barrier's change between two nitrides or other such compounds on Si or Ge": "an error in a change of 0.36 eV, against a bar of 0.40 and 0.26 for predicting no change"}}, "notes": ["every interface is clean and at 0 K; the search lets the outer 3 to 4 Å of each crystal mix, which for a reactive metal can take up most or all of the contact, as that may be only 11 Å thick", "the search is short and can miss the lowest arrangement, and the barriers have no image lowering or band bending", "the k-mesh is shifted to leave out the zone's centre, so states at a band's very edge aren't sampled; a negative barrier means that the Fermi level lies in the band, and its size is rough", "VASP supplied the band edges' small steps from the k-mesh to the true extrema, and the spin–orbit shift", "the two mixed elements' chemical potentials differ as the energies of formation of CdSe and CdTe do, or as nearly as the contact allows", "Cd₂SeTe is an ordered crystal, which stands for the alloy with equal parts", "a parent compound's calculated gap is 0.2 to 0.4 eV too narrow, so this crystal's is probably narrower than the real alloy's"], "caution": "Some of these results are doubtful; see the notes after them.", "electron_barrier_eV": -0.31, "hole_barrier_eV": 1.4, "hse06_band_gap_eV": 1.1, "interface_energy_J_per_m2": 1.31, "interface_energy_with_no_reservoir_J_per_m2": 1.91, "values_are": "means over the cells", "cells_without_a_result": 0, "barrier_standard_error_eV": 0.23, "barrier_standard_error_is": "from the difference between a cell's two interfaces", "chemical_potentials_against_the_elements_eV": {"Cd": -0.55, "Se": -0.95, "Te": -0.55, "Ta": -0.74, "C": -0.74}, "cells": [{"contact_face": "(110)", "contact_strains_percent": [0.9, 0.2], "area_angstrom2": 56.9, "formula": "C28Cd22Se14Ta32Te11", "electron_barrier_eV": -0.32, "hole_barrier_eV": 1.42, "interface_energy_J_per_m2": 1.35, "rough_electron_barriers_at_the_semiconductors_upper_and_lower_faces_from_the_field_in_its_middle_eV": [-0.25, -0.39], "k_mesh": [4, 4, 1], "largest_force_eV_per_angstrom": 0.057, "relaxation_settled": true, "thickest_mixed_layer_angstrom": 0.0, "contact_atoms": 60, "contact_atoms_over_3.6_angstrom_from_the_semiconductors": 36, "structure_from_the_learned_potential": {"lattice_angstrom": [[4.501, 6.324, 0.0], [-4.501, 6.324, 0.0], [-2.066, -1.634, 38.157]], "species": ["C", "C", "C", "C", "Ta", "Ta", "Ta", "Ta", "Ta", "Ta", "Ta", "Ta", "C", "C", "C", "C", "Ta", "Ta", "Ta", "C", "C", "Ta", "Se", "Se", "Cd", "Se", "Te", "Cd", "Te", "Te", "Cd", "Cd", "Se", "Cd", "Se", "Cd", "Cd", "Te", "Cd", "Te", "Se", "Cd", "Se", "Cd", "Cd", "Te", "Cd", "Te", "Se", "Cd", "Se", "Cd", "Cd", "Te", "Cd", "Te", "Se", "Cd", "Se", "Cd", "Cd", "Cd", "Te", "Te", "Se", "Se", "Cd", "Cd", "Se", "C", "C", "Ta", "Ta", "Ta", "Ta", "C", "C", "C", "C", "Ta", "Ta", "Ta", "Ta", "Ta", "Ta", "Ta", "Ta", "C", "C", "C", "C", "Ta", "Ta", "Ta", "Ta", "C", "C", "C", "C", "Ta", "Ta", "Ta", "Ta", "C", "C", "C", "C"], "cartesian_positions_angstrom": [[-2.568, 3.514, -16.917], [1.936, 3.561, -16.91], [-2.572, 6.733, -16.929], [1.93, 6.643, -16.881], [-0.329, 9.858, -16.839], [-0.306, 6.688, -16.837], [-0.329, 0.35, -16.805], [-0.302, 3.538, -16.8], [-2.572, 8.229, -15.443], [1.925, 5.144, -15.396], [1.953, 8.287, -15.378], [-2.57, 5.122, -15.363], [-0.323, 8.288, -15.276], [-0.318, 5.124, -15.246], [-0.303, 1.968, -15.234], [-0.325, 11.398, -15.23], [-0.078, 9.843, -13.838], [-0.574, 6.708, -13.838], [-0.092, 0.395, -13.801], [-2.582, 6.719, -13.806], [-2.544, 3.518, -13.777], [-0.503, 3.568, -13.758], [1.899, 6.67, -13.158], [0.152, 2.074, -11.814], [-1.635, 8.459, -11.698], [-0.563, 5.289, -11.562], [-0.403, 11.223, -11.353], [-2.488, 3.458, -11.314], [2.137, 7.991, -9.112], [-2.106, 7.901, -8.951], [0.048, 6.12, -8.926], [0.006, 0.177, -8.794], [-0.001, 11.114, -6.765], [2.302, 3.291, -6.71], [0.004, 4.659, -6.747], [-2.303, 3.24, -6.757], [0.0, 12.537, -4.5], [-2.25, 7.905, -4.5], [0.0, 6.213, -4.5], [2.25, 7.905, -4.5], [0.0, 11.068, -2.25], [2.25, 3.273, -2.25], [0.0, 4.744, -2.25], [-2.25, 3.273, -2.25], [0.0, 12.537, 0.0], [-2.25, 7.905, 0.0], [0.0, 6.213, 0.0], [2.25, 7.905, 0.0], [0.0, 11.068, 2.25], [2.25, 3.273, 2.25], [0.0, 4.744, 2.25], [-2.25, 3.273, 2.25], [0.0, 12.537, 4.5], [-2.25, 7.905, 4.5], [0.0, 6.213, 4.5], [2.25, 7.905, 4.5], [-0.007, 11.008, 6.705], [2.225, 3.277, 6.738], [-0.023, 4.703, 6.718], [-2.265, 3.185, 6.813], [0.155, 6.386, 8.715], [-0.074, 0.032, 8.714], [-2.219, 7.882, 8.99], [2.294, 8.074, 9.249], [-0.301, 11.509, 11.335], [0.011, 5.217, 11.335], [-2.9, 8.345, 11.594], [2.121, 6.683, 12.038], [-2.389, 3.32, 12.73], [2.129, 3.513, 13.43], [-2.371, 6.675, 13.44], [0.11, 0.313, 13.505], [0.065, 3.514, 13.513], [-0.333, 9.883, 13.518], [-0.359, 6.598, 13.525], [-0.124, 8.226, 14.906], [-0.141, 11.391, 14.938], [-0.138, 1.899, 14.925], [-0.134, 5.076, 14.943], [2.113, 8.206, 15.001], [-2.386, 5.079, 15.034], [-2.367, 8.238, 15.07], [2.113, 5.014, 15.101], [-0.157, 0.321, 16.484], [-0.158, 3.474, 16.496], [-0.107, 6.66, 16.507], [-0.12, 9.786, 16.512], [-2.392, 3.424, 16.527], [-2.385, 6.603, 16.582], [2.117, 6.668, 16.573], [2.113, 3.524, 16.607], [-2.374, 8.216, 18.114], [2.122, 5.101, 18.159], [2.11, 8.219, 18.136], [-2.385, 5.017, 18.107], [-0.133, 11.386, 18.119], [-0.135, 1.904, 18.095], [-0.136, 5.061, 18.104], [-0.136, 8.212, 18.135], [-0.132, 3.477, 19.678], [-0.136, 6.594, 19.724], [-0.131, 9.8, 19.714], [-0.13, 0.362, 19.673], [2.114, 6.649, 19.741], [-2.385, 3.47, 19.719], [-2.385, 6.626, 19.696], [2.117, 3.481, 19.706]]}, "structure_relaxed_in_r2scan": {"lattice_angstrom": [[4.501, 6.324, 0.0], [-4.501, 6.324, 0.0], [-2.11, -1.636, 38.216]], "species": ["C", "C", "C", "C", "Ta", "Ta", "Ta", "Ta", "Ta", "Ta", "Ta", "Ta", "C", "C", "C", "C", "Ta", "Ta", "Ta", "C", "C", "Ta", "Se", "Se", "Cd", "Se", "Te", "Cd", "Te", "Te", "Cd", "Cd", "Se", "Cd", "Se", "Cd", "Cd", "Te", "Cd", "Te", "Se", "Cd", "Se", "Cd", "Cd", "Te", "Cd", "Te", "Se", "Cd", "Se", "Cd", "Cd", "Te", "Cd", "Te", "Se", "Cd", "Se", "Cd", "Cd", "Cd", "Te", "Te", "Se", "Se", "Cd", "Cd", "Se", "C", "C", "Ta", "Ta", "Ta", "Ta", "C", "C", "C", "C", "Ta", "Ta", "Ta", "Ta", "Ta", "Ta", "Ta", "Ta", "C", "C", "C", "C", "Ta", "Ta", "Ta", "Ta", "C", "C", "C", "C", "Ta", "Ta", "Ta", "Ta", "C", "C", "C", "C"], "cartesian_positions_angstrom": [[-2.509, 3.532, -16.937], [1.978, 3.564, -16.933], [-2.525, 6.744, -16.944], [1.987, 6.676, -16.906], [-0.298, 9.871, -16.869], [-0.254, 6.71, -16.875], [-0.28, 0.35, -16.841], [-0.244, 3.56, -16.852], [-2.519, 8.275, -15.452], [1.964, 5.124, -15.433], [1.993, 8.281, -15.418], [-2.512, 5.136, -15.392], [-0.262, 8.304, -15.28], [-0.273, 5.131, -15.276], [-0.262, 1.984, -15.28], [-0.272, 11.421, -15.267], [-0.054, 9.876, -13.86], [-0.516, 6.731, -13.871], [-0.03, 0.408, -13.843], [-2.528, 6.754, -13.826], [-2.508, 3.528, -13.829], [-0.459, 3.575, -13.794], [1.965, 6.619, -13.183], [0.163, 2.09, -11.828], [-1.608, 8.418, -11.731], [-0.575, 5.338, -11.56], [-0.356, 11.187, -11.341], [-2.444, 3.406, -11.369], [2.12, 7.964, -9.087], [-2.148, 7.887, -8.933], [0.006, 6.096, -8.942], [-0.022, 0.134, -8.826], [-0.011, 11.107, -6.741], [2.286, 3.286, -6.733], [-0.008, 4.66, -6.721], [-2.311, 3.24, -6.78], [0.0, 12.537, -4.5], [-2.25, 7.905, -4.5], [0.0, 6.213, -4.5], [2.25, 7.905, -4.5], [0.0, 11.068, -2.25], [2.25, 3.273, -2.25], [0.0, 4.744, -2.25], [-2.25, 3.273, -2.25], [0.0, 12.537, 0.0], [-2.25, 7.905, 0.0], [0.0, 6.213, 0.0], [2.25, 7.905, 0.0], [0.0, 11.068, 2.25], [2.25, 3.273, 2.25], [0.0, 4.744, 2.25], [-2.25, 3.273, 2.25], [0.0, 12.537, 4.5], [-2.25, 7.905, 4.5], [0.0, 6.213, 4.5], [2.25, 7.905, 4.5], [-0.012, 11.014, 6.689], [2.221, 3.285, 6.749], [-0.026, 4.701, 6.696], [-2.273, 3.201, 6.824], [0.136, 6.329, 8.764], [-0.066, -0.006, 8.766], [-2.218, 7.865, 8.95], [2.282, 8.054, 9.209], [-0.287, 11.538, 11.348], [0.001, 5.276, 11.352], [-2.858, 8.322, 11.599], [2.131, 6.7, 12.056], [-2.375, 3.32, 12.746], [2.135, 3.499, 13.46], [-2.37, 6.675, 13.499], [0.116, 0.314, 13.549], [0.093, 3.507, 13.542], [-0.336, 9.857, 13.544], [-0.361, 6.617, 13.556], [-0.13, 8.234, 14.934], [-0.121, 11.389, 14.962], [-0.121, 1.901, 14.948], [-0.132, 5.09, 14.966], [2.106, 8.219, 15.074], [-2.381, 5.036, 15.05], [-2.358, 8.262, 15.104], [2.124, 5.063, 15.092], [-0.142, 0.317, 16.535], [-0.136, 3.487, 16.522], [-0.11, 6.649, 16.539], [-0.116, 9.815, 16.526], [-2.379, 3.464, 16.58], [-2.378, 6.618, 16.614], [2.124, 6.663, 16.589], [2.122, 3.523, 16.618], [-2.37, 8.245, 18.142], [2.125, 5.102, 18.139], [2.125, 8.229, 18.11], [-2.379, 5.052, 18.13], [-0.122, 11.386, 18.174], [-0.126, 1.915, 18.143], [-0.128, 5.069, 18.164], [-0.124, 8.232, 18.173], [-0.121, 3.489, 19.757], [-0.124, 6.624, 19.783], [-0.129, 9.813, 19.763], [-0.124, 0.352, 19.739], [2.122, 6.659, 19.73], [-2.379, 3.487, 19.718], [-2.371, 6.649, 19.702], [2.125, 3.492, 19.714]]}}, {"contact_face": "(100)", "contact_strains_percent": [0.2, -4.9], "area_angstrom2": 56.9, "formula": "C33Cd21Se14Ta36Te10", "electron_barrier_eV": -0.29, "hole_barrier_eV": 1.39, "interface_energy_J_per_m2": 1.26, "rough_electron_barriers_at_the_semiconductors_upper_and_lower_faces_from_the_field_in_its_middle_eV": [0.15, -0.74], "k_mesh": [4, 4, 1], "largest_force_eV_per_angstrom": 0.093, "relaxation_settled": true, "thickest_mixed_layer_angstrom": 0.0, "contact_atoms": 69, "contact_atoms_over_3.6_angstrom_from_the_semiconductors": 48, "structure_from_the_learned_potential": {"lattice_angstrom": [[0.0, 6.324, 0.0], [-9.002, 0.0, 0.0], [1.455, 1.721, 39.458]], "species": ["C", "C", "C", "C", "C", "C", "Ta", "Ta", "Ta", "Ta", "Ta", "Ta", "Ta", "Ta", "Ta", "Ta", "C", "C", "Ta", "Ta", "C", "C", "Se", "Se", "Se", "Cd", "Te", "Te", "Cd", "Cd", "Se", "Cd", "Se", "Cd", "Cd", "Te", "Cd", "Te", "Se", "Cd", "Se", "Cd", "Cd", "Te", "Cd", "Te", "Se", "Cd", "Se", "Cd", "Cd", "Te", "Cd", "Te", "Se", "Cd", "Se", "Cd", "Te", "Cd", "Cd", "Te", "Cd", "Se", "Se", "Cd", "Se", "C", "C", "C", "Ta", "Ta", "C", "C", "Ta", "Ta", "Ta", "Ta", "Ta", "Ta", "Ta", "Ta", "Ta", "Ta", "C", "C", "C", "C", "C", "C", "C", "C", "C", "C", "C", "C", "Ta", "Ta", "Ta", "Ta", "Ta", "Ta", "C", "C", "C", "C", "C", "C", "Ta", "Ta", "Ta", "Ta", "Ta", "Ta"], "cartesian_positions_angstrom": [[-3.712, 1.843, -16.455], [-0.714, 1.844, -16.446], [-6.714, 1.836, -16.386], [-0.715, 5.005, -16.397], [-3.712, 5.006, -16.404], [-6.714, 5.012, -16.365], [-2.213, 0.233, -16.557], [-8.201, 3.436, -16.524], [-5.226, 3.437, -16.536], [-2.214, 3.451, -16.496], [-5.212, 0.247, -16.455], [-8.216, 0.247, -16.449], [-3.702, 1.836, -14.363], [-0.727, 1.832, -14.355], [-6.715, 1.817, -14.261], [-6.716, 5.055, -14.25], [-2.217, 0.343, -14.291], [-2.214, 3.393, -14.234], [-0.757, 5.058, -14.206], [-3.676, 5.058, -14.212], [-8.189, 0.267, -14.121], [-5.242, 0.267, -14.126], [-8.318, 3.364, -12.64], [-5.111, 3.366, -12.642], [-2.208, 5.324, -11.848], [-2.22, 2.734, -11.644], [-6.743, 1.731, -9.358], [-2.24, 1.632, -9.054], [-8.874, 0.273, -8.434], [-4.61, 0.278, -8.432], [-4.54, 4.676, -6.706], [-6.75, 3.102, -6.875], [0.038, 4.673, -6.706], [-2.252, 3.286, -6.752], [-4.501, 6.213, -4.5], [-6.751, 1.58, -4.5], [0.0, 6.213, -4.5], [-2.25, 1.58, -4.5], [-4.501, 4.744, -2.25], [-6.751, 3.273, -2.25], [0.0, 4.744, -2.25], [-2.25, 3.273, -2.25], [-4.501, 6.213, 0.0], [-6.751, 1.58, 0.0], [0.0, 6.213, 0.0], [-2.25, 1.58, 0.0], [-4.501, 4.744, 2.25], [-6.751, 3.273, 2.25], [0.0, 4.744, 2.25], [-2.25, 3.273, 2.25], [-4.501, 6.213, 4.5], [-6.751, 1.58, 4.5], [0.0, 6.213, 4.5], [-2.25, 1.58, 4.5], [-4.532, 4.741, 6.753], [-6.755, 3.213, 6.789], [0.022, 4.74, 6.752], [-2.255, 3.333, 6.681], [-2.256, 1.62, 8.914], [-9.048, 6.237, 8.961], [-4.461, 6.235, 8.964], [-6.756, 1.54, 9.096], [-2.26, 3.318, 11.115], [-0.029, 4.729, 11.184], [-4.487, 4.732, 11.192], [-6.758, 3.345, 11.224], [-2.26, 0.533, 12.502], [-2.256, 3.556, 13.823], [-5.254, 0.414, 13.964], [-8.258, 0.414, 13.954], [-3.801, 5.114, 13.991], [-0.709, 5.113, 13.983], [-5.256, 3.546, 14.004], [-8.257, 3.546, 13.998], [-3.781, 2.012, 14.143], [-0.731, 2.012, 14.134], [-6.756, 5.176, 14.206], [-6.756, 1.959, 14.21], [-2.259, 3.605, 16.223], [-5.215, 0.39, 16.306], [-8.306, 0.39, 16.296], [-5.248, 3.585, 16.336], [-8.272, 3.585, 16.325], [-2.26, 0.38, 16.35], [-3.758, 5.145, 16.188], [-0.761, 5.145, 16.175], [-0.77, 1.997, 16.222], [-3.75, 1.997, 16.236], [-6.76, 5.164, 16.274], [-6.76, 1.975, 16.267], [-8.261, 0.405, 18.544], [-5.258, 0.406, 18.564], [-2.261, 0.405, 18.528], [-8.257, 3.568, 18.55], [-5.263, 3.566, 18.572], [-2.26, 3.568, 18.505], [-6.758, 1.982, 18.472], [-3.765, 1.993, 18.448], [-0.755, 1.992, 18.435], [-6.757, 5.151, 18.48], [-3.764, 5.141, 18.455], [-0.756, 5.142, 18.436], [-6.755, 5.147, 20.753], [-3.762, 5.145, 20.733], [-0.759, 5.148, 20.706], [-6.763, 1.985, 20.748], [-3.753, 1.987, 20.735], [-0.76, 1.986, 20.687], [-5.256, 0.418, 20.837], [-2.256, 0.404, 20.792], [-8.262, 0.405, 20.802], [-5.258, 3.55, 20.842], [-2.255, 3.567, 20.797], [-8.262, 3.566, 20.802]]}, "structure_relaxed_in_r2scan": {"lattice_angstrom": [[0.0, 6.324, 0.0], [-9.002, 0.0, 0.0], [1.464, 1.602, 39.616]], "species": ["C", "C", "C", "C", "C", "C", "Ta", "Ta", "Ta", "Ta", "Ta", "Ta", "Ta", "Ta", "Ta", "Ta", "C", "C", "Ta", "Ta", "C", "C", "Se", "Se", "Se", "Cd", "Te", "Te", "Cd", "Cd", "Se", "Cd", "Se", "Cd", "Cd", "Te", "Cd", "Te", "Se", "Cd", "Se", "Cd", "Cd", "Te", "Cd", "Te", "Se", "Cd", "Se", "Cd", "Cd", "Te", "Cd", "Te", "Se", "Cd", "Se", "Cd", "Te", "Cd", "Cd", "Te", "Cd", "Se", "Se", "Cd", "Se", "C", "C", "C", "Ta", "Ta", "C", "C", "Ta", "Ta", "Ta", "Ta", "Ta", "Ta", "Ta", "Ta", "Ta", "Ta", "C", "C", "C", "C", "C", "C", "C", "C", "C", "C", "C", "C", "Ta", "Ta", "Ta", "Ta", "Ta", "Ta", "C", "C", "C", "C", "C", "C", "Ta", "Ta", "Ta", "Ta", "Ta", "Ta"], "cartesian_positions_angstrom": [[-3.708, 2.002, -16.526], [-0.714, 2.002, -16.524], [-6.714, 1.998, -16.476], [-0.706, 5.165, -16.509], [-3.718, 5.167, -16.52], [-6.711, 5.174, -16.452], [-2.21, 0.404, -16.604], [-8.208, 3.601, -16.579], [-5.221, 3.601, -16.577], [-2.215, 3.593, -16.552], [-5.213, 0.411, -16.55], [-8.209, 0.41, -16.561], [-3.687, 1.98, -14.408], [-0.727, 1.983, -14.406], [-6.71, 1.969, -14.348], [-6.712, 5.249, -14.321], [-2.209, 0.454, -14.408], [-2.21, 3.595, -14.356], [-0.766, 5.199, -14.31], [-3.666, 5.196, -14.314], [-8.191, 0.421, -14.218], [-5.232, 0.418, -14.211], [-8.303, 3.499, -12.75], [-5.115, 3.487, -12.747], [-2.217, 5.422, -11.864], [-2.223, 2.771, -11.722], [-6.756, 1.644, -9.364], [-2.256, 1.62, -9.047], [-8.93, 0.214, -8.477], [-4.586, 0.218, -8.468], [-4.551, 4.656, -6.687], [-6.755, 3.072, -6.919], [0.046, 4.657, -6.689], [-2.252, 3.274, -6.786], [-4.501, 6.213, -4.5], [-6.751, 1.58, -4.5], [0.0, 6.213, -4.5], [-2.25, 1.58, -4.5], [-4.501, 4.744, -2.25], [-6.751, 3.273, -2.25], [0.0, 4.744, -2.25], [-2.25, 3.273, -2.25], [-4.501, 6.213, 0.0], [-6.751, 1.58, 0.0], [0.0, 6.213, 0.0], [-2.25, 1.58, 0.0], [-4.501, 4.744, 2.25], [-6.751, 3.273, 2.25], [0.0, 4.744, 2.25], [-2.25, 3.273, 2.25], [-4.501, 6.213, 4.5], [-6.751, 1.58, 4.5], [0.0, 6.213, 4.5], [-2.25, 1.58, 4.5], [-4.522, 4.737, 6.732], [-6.757, 3.242, 6.802], [0.012, 4.738, 6.733], [-2.255, 3.325, 6.719], [-2.259, 1.57, 8.902], [-9.042, 6.176, 9.026], [-4.48, 6.179, 9.022], [-6.761, 1.503, 9.022], [-2.266, 3.33, 11.101], [0.005, 4.676, 11.221], [-4.525, 4.691, 11.226], [-6.754, 3.115, 11.342], [-2.25, 0.599, 12.549], [-2.251, 3.612, 13.927], [-5.242, 0.455, 14.018], [-8.25, 0.456, 14.006], [-3.807, 5.148, 14.086], [-0.687, 5.144, 14.076], [-5.237, 3.606, 14.117], [-8.263, 3.605, 14.107], [-3.783, 2.055, 14.187], [-0.709, 2.054, 14.181], [-6.746, 5.224, 14.237], [-6.75, 2.031, 14.215], [-2.243, 3.643, 16.321], [-5.228, 0.437, 16.369], [-8.276, 0.434, 16.358], [-5.217, 3.621, 16.384], [-8.279, 3.622, 16.381], [-2.248, 0.426, 16.38], [-3.743, 5.191, 16.281], [-0.752, 5.192, 16.274], [-0.756, 2.035, 16.284], [-3.739, 2.034, 16.291], [-6.748, 5.192, 16.314], [-6.747, 2.028, 16.308], [-8.242, 0.45, 18.604], [-5.25, 0.449, 18.629], [-2.25, 0.449, 18.566], [-8.244, 3.61, 18.613], [-5.25, 3.612, 18.627], [-2.251, 3.607, 18.582], [-6.745, 2.034, 18.569], [-3.754, 2.026, 18.517], [-0.744, 2.024, 18.514], [-6.746, 5.198, 18.541], [-3.756, 5.189, 18.528], [-0.741, 5.192, 18.534], [-6.749, 5.189, 20.833], [-3.748, 5.192, 20.831], [-0.75, 5.193, 20.788], [-6.752, 2.028, 20.814], [-3.744, 2.027, 20.814], [-0.754, 2.027, 20.779], [-5.248, 0.446, 20.894], [-2.248, 0.445, 20.85], [-8.259, 0.435, 20.849], [-5.24, 3.611, 20.903], [-2.247, 3.617, 20.87], [-8.252, 3.616, 20.859]]}}], "notes_on_the_results": {"notes": ["in cells 1 and 2 the two interfaces together are rich in the semiconductor's anions, as the search could choose among a face's endings and add atoms; a real contact with fewer to draw on could have another barrier", "at electron barriers under 0.14 eV the Fermi level is inside r²SCAN's own conduction band, whose electrons may hold the barrier up", "the search could add or remove atoms at the chemical potentials given, as if from a reservoir, and the interface energy includes what that gained; had the two crystals been their only source, with pure elements left over or the alloy's proportions shifted, the same cells would give 1.91 J/m², or less if those elements reacted in turn"]}, "run_times": ["structure search with the learned potential PET-MAD, 3 runs (107 to 179 atoms): 495 to 829 s each on 16 vCPUs (AMD EPYC, Intel Xeon).", "r²SCAN relaxation in our DFT code, 2 runs (107 to 114 atoms): 292 to 472 s each on 16 vCPUs (Intel Xeon).", "r²SCAN single point in our DFT code (107 atoms): 962 s on 16 vCPUs (Intel Xeon).", "r²SCAN single point in our DFT code (114 atoms): 196 s on 16 vCPUs (AMD EPYC)."]}